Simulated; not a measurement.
{"formula": "LaIrGe", "space_group": "Pnma", "property": "electric field gradients and quadrupole couplings", "method": {"name": "r²SCAN", "program": "dft", "known_error": "These runs use's own PAW data, which differ from the ground state's."}, "notes": ["The gradients are for atoms at rest. Vzz is the tensor's principal value of largest size. A coupling is the size of eQVzz/h, for the isotope's tabulated quadrupole moment Q (Stone, IAEA, INDC(NDS)-0833, 2021).", "Spin–orbit coupling is left out, which can move the gradients at and beside Ir. In our tests it moved some heavy elements' by next to nothing, and Bi's in Bi₂Se₃ by over half."], "caution": "Some of these results are doubtful; see the notes after them.", "structure": {"cell": {"a": 7.363, "b": 4.55, "c": 7.445}, "sites": [["La", "4c", 0.0245, 0.25, 0.1905], ["Ir", "4c", 0.3045, 0.25, 0.9051], ["Ge", "4c", 0.1702, 0.25, 0.5835]], "relaxed_in": "r²SCAN", "starting_structure": "a calculated one from the Alexandria database"}, "values": {"sites": {"La": {"Vzz_1e21_V_per_m2": 7.85, "asymmetry": 0.64, "isotope": "139La", "quadrupole_coupling_size_MHz": 39.1, "highest_NQR_line_MHz": 8.02}, "Ir": {"Vzz_1e21_V_per_m2": 26.4, "asymmetry": 0.08, "Vzz_axis": "at 88° to its shortest bond (to Ge)", "isotope": "191Ir", "quadrupole_coupling_size_MHz": 522, "highest_NQR_line_MHz": 261}, "Ge": {"Vzz_1e21_V_per_m2": 5.06, "asymmetry": 0.65, "isotope": "73Ge", "quadrupole_coupling_size_MHz": 24.0, "highest_NQR_line_MHz": 3.86}}}, "ground_state": {"method": "r²SCAN", "program": "dft", "energy_above_hull_meV_per_atom": 56, "magnetic_order": "none"}, "notes_on_the_results": {"notes": ["Among the atoms of Ir, Vzz lies along 2 different directions.", "By Löwdin's projections in the DFT code, Ir's d orbitals hold 8.06 electrons, and dxy + dx²−y² − (dxz + dyz)/2 − dz² is 0.00, with z along the axis of Vzz. These counts move charge from anions to cations, so they compare only between sites with like neighbours, and to about 0.03 electron. A positive imbalance makes Vzz more positive, but uneven p orbitals, which aren't counted, often outweigh it.", "The gradient at Ir is less sure than the known error says.", "At La and Ge, a coarser mesh of k-points may change the gradient by up to a quarter, or by 0.04 × 10²¹ V/m² where it is small.", "The remaining notes are on the crystal's structure and ground state.", "The crystal lies 56 meV per atom above another structure of this formula, one built by analogy with a form of LaIrSi, in space group P2_13.", "Another structure of this formula, one from the Materials Project in space group I4_1md, lies 50 meV per atom below the crystal."]}, "run_times": {"this_property": ["r²SCAN single point with electric field gradients (12 atoms, 720 k-points): 98 s on 4 vCPUs (Intel Xeon).", "r²SCAN single point with electric field gradients on a coarser k-mesh as a check (12 atoms, 350 k-points): 54 s on 4 vCPUs (Intel Xeon).", "r²SCAN single point (12 atoms, 350 k-points): 55 s on 4 vCPUs (Intel Xeon).", "Together these used 14 vCPU-minutes."]}}